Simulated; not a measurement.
{"formula": "ZrTi2Ni2Pd2As4", "space_group": "Pm", "property": "Bader charges", "method": {"name": "r²SCAN, with Bader's analysis of the density", "program": "our DFT code", "known_error": "In our tests on over 100 crystals, our DFT code's and VASP's mean charges of an element differed by 0.01 e in the median, and by about 0.3 e at most, in perchlorates, where our DFT code's match a calculation with all the electrons."}, "notes": ["Sites are numbered by element in the order of the structure's list, and are given only where an element's atoms differ by 0.05 e or more.", "A Bader charge is not an oxidation state: in a salt it's usually smaller, and in an alloy it also counts how the atoms share the space.", "Our own script averages the atoms' charges, and gives any maximum of the density on a bond between two like atoms of a non-metal or metalloid to those atoms.", "Electrons between the atoms, as in an electride, count as an atom's unless the density has a maximum there."], "structure": {"cell": {"a": 6.514, "b": 3.774, "c": 7.264, "beta": 90.71}, "sites": [["Zr", "1a", 0, 0, 0], ["Ti", "1a", 0.4901, 0, 0.8636], ["Ti", "1b", 0.5585, 0.5, 0.4823], ["Ni", "1a", 0.4108, 0, 0.2292], ["Ni", "1b", 0.6505, 0.5, 0.1174], ["Pd", "1a", 0.8886, 0, 0.6105], ["Pd", "1b", 0.1882, 0.5, 0.7349], ["As", "1a", 0.2914, 0, 0.5329], ["As", "1a", 0.7729, 0, 0.291], ["As", "1b", 0.287, 0.5, 0.0772], ["As", "1b", 0.7602, 0.5, 0.8081]], "relaxed_in": "r²SCAN", "starting_structure": "a calculated one from the Open Quantum Materials Database"}, "values": {"mean_charges_e": {"Zr": 1.65, "Ti": 1.47, "Ni": -0.18, "Pd": -0.44, "As": -0.84}, "charges_of_unlike_sites_e": {"Pd1": -0.35, "Pd2": -0.52, "As1": -0.73, "As2": -0.71, "As3": -0.87, "As4": -1.05}, "mean_basin_volumes_Å3": {"Zr": 13.9, "Ti": 10.4, "Ni": 12.6, "Pd": 18.2, "As": 20.6}}, "ground_state": {"method": "r²SCAN", "program": "our DFT code", "energy_above_hull_meV_per_atom": 22, "magnetic_order": "none"}, "run_times": {"this_property": ["Our DFT code, r²SCAN single point with Bader charges (11 atoms, 500 k-points): 30 s on 16 vCPUs (AMD EPYC)."]}}